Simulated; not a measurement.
{"material": "amorphous SiO₂/largely crystalline HfO₂ with an oxide layer of 75% B and 25% Ga", "family": "dipole layers between amorphous silica and largely crystalline hafnia", "design": {"dopant": "B", "codopant": "Ga", "share": 25}, "added_cations_1e14_per_cm2": {"B": 5.44, "Ga": 1.81}, "method": "Learned potentials made this structure. NEP89 quenched the two films, and PET-MAD relaxed them, and then, with every mass set to 25 u, melted the middle of the stack at 5000 K, held it at 3200 K for 4.5 ps, cooled it to 1400 K in 9 ps and then to 100 K, and relaxed it. r²SCAN at 500 eV (PAW, Γ point, dipole correction) then relaxed it for up to 12 steps, towards 0.12 eV/Å. Atoms tagged 0 stayed where the potentials put them, and those tagged 2 moved as one body. The undoped stacks' and crystalline oxides' values were calculated beforehand in the DFT code, with the same PAW files. A threshold shift is the vacuum step of a blank, which is the same stack with a layer of HfO₂, less this stack's.", "check_against_measurements": "This method missed its check: for six elements, differences between mean shifts were 0.32 V off, where 0.25 was allowed and predicting no change gives 0.44. That supports a large change's direction, and not its size. The other quantities are unchecked. No measured shift was compared for B. No measured shift was compared for Ga.", "limits": "There is no silicon channel, gate metal or fixed charge, and the layer was put at the interface by hand. The potentials have no explicit long-range electrostatics. PET-MAD's energies favour large dipoles more than r²SCAN's do, so it probably exaggerates differences between layers. The slab's free faces can set its gap. The melt's height is fixed by an assumed volume for each oxide, which the added thickness mostly repeats.", "note": "This is one small glass. Its step scatters from glass to glass by 0.6 to 1.2 V, depending on the layer, so only the mean of many is a prediction. A state's shares are as the DFT code divides it among the atoms, and another division would give other shares.", "zero_of_the_shifts": "The blank only adds HfO₂ to HfO₂, which should shift nothing, yet its vacuum step lies 0.26 ± 0.05 V from that of the stack with no layer, for an unknown cause. So the zero of these shifts is unsure by about that much, and those from the blank were mostly more negative than the measured ones.", "threshold_shift_of_all_cells_V": {"mean": 0.026, "standard_error": 0.08, "cells": 128, "mean_from_the_stack_with_no_layer": 0.29}, "r2SCAN": {"vacuum_step_hafnia_less_silica_eV": -0.524, "slab_gap_eV": 4.172, "highest_filled_state_shares": {"Si": 0.0, "O": 0.94, "Hf": 0.06, "B": 0.0, "Ga": 0.0}, "lowest_empty_state_shares": {"Si": 0.05, "O": 0.49, "Hf": 0.4, "B": 0.02, "Ga": 0.04}, "threshold_shift_V": -1.878, "largest_force_left_eV_per_angstrom": 0.081, "dopants": {"B": {"effective_coordination_number": 2.93, "oxygen_bond_angstrom": 1.369, "share_of_its_oxygens_on_Si": 0.39, "share_of_its_oxygens_on_Hf": 0.44}, "Ga": {"effective_coordination_number": 3.59, "oxygen_bond_angstrom": 1.819, "share_of_its_oxygens_on_Si": 0.29, "share_of_its_oxygens_on_Hf": 0.29}}, "Si_O_Si_bridges": 43, "oxygens_on_one_Si": 10, "O_O_bonds": 0}, "structure_from_the_learned_potentials": {"cell_angstrom": [10.5, 10.5, 29.0], "elements": "Si O O O O O Si Si Si O O Si O O O O Si O Si O O Si Si O O O Si O O Si O O Si Si O Si O Si O O Si Si Si O O O O O Si O O O O O O O O O Si O O O Si O Si O Si O O O Si O Hf Hf Hf O O O O O O O O O O O O Hf Hf Hf O O Hf Hf Hf O Hf Hf O Hf Hf O O O O O Hf O O O Hf Hf O Hf O O O Hf O Hf O O O O O O O O Hf O O O O O O Hf Hf Hf O Hf O O O O O B O B O O B O B O O O Ga O Ga O O O B B", "tags": "11100010111010010101100000010100011110001100100101010010101101101001010122221122211221111112112221212121112211112111221221111222221221212221112211111111111111111111", "positions_angstrom": [[9.583, 6.189, 11.33], [8.944, 5.271, 10.14], [4.83, 9.778, 10.502], [1.648, 9.165, 5.856], [3.771, 7.743, 5.479], [7.476, 1.032, 6.12], [4.142, 2.169, 13.036], [8.667, 5.42, 8.533], [8.561, 5.39, 14.196], [0.42, 2.843, 14.382], [6.167, 3.926, 11.176], [5.131, 8.196, 6.266], [9.317, 9.878, 14.808], [7.151, 5.95, 8.413], [3.136, 3.356, 7.422], [8.433, 9.915, 12.603], [9.757, 3.975, 6.51], [9.419, 5.564, 12.843], [4.71, 3.02, 7.394], [4.185, 2.294, 11.407], [1.942, 4.374, 9.569], [0.182, 9.459, 6.473], [2.316, 7.725, 6.175], [6.136, 0.165, 8.142], [9.752, 8.157, 6.135], [8.655, 4.036, 7.699], [6.038, 0.501, 6.582], [2.341, 9.665, 11.371], [9.465, 2.635, 5.705], [1.679, 5.018, 11.029], [4.958, 1.707, 6.456], [1.26, 6.576, 5.756], [10.224, 6.617, 6.32], [3.672, 8.841, 11.117], [5.425, 3.08, 13.557], [5.489, 2.59, 10.476], [8.316, 6.82, 14.906], [5.891, 5.716, 7.424], [1.317, 1.88, 8.723], [0.708, 3.971, 7.227], [6.184, 10.384, 9.753], [5.921, 4.394, 12.706], [0.189, 0.71, 8.882], [9.818, 6.382, 7.892], [8.774, 4.281, 15.387], [0.458, 9.828, 8.048], [9.933, 0.17, 5.757], [6.465, 1.307, 10.504], [9.016, 1.282, 6.473], [1.397, 1.388, 12.352], [6.062, 6.858, 6.25], [0.076, 0.26, 10.426], [9.345, 1.273, 8.094], [4.539, 5.926, 8.315], [3.456, 7.628, 10.095], [2.402, 7.455, 7.785], [8.957, 7.661, 11.288], [9.585, 5.311, 5.582], [0.983, 10.47, 11.753], [5.041, 5.751, 12.842], [4.741, 8.423, 7.836], [6.609, 8.086, 12.392], [1.379, 2.794, 13.128], [5.104, 2.772, 8.938], [7.836, 8.778, 11.625], [5.697, 9.625, 5.759], [1.774, 3.389, 8.293], [0.665, 6.271, 11.002], [5.662, 4.224, 6.824], [7.171, 4.687, 13.669], [3.788, 7.325, 8.592], [7.378, 9.388, 10.182], [4.451, 4.568, 23.081], [7.951, 9.82, 23.1], [6.201, 1.903, 21.985], [7.951, 0.788, 21.707], [2.523, 7.323, 19.882], [6.075, 1.574, 15.906], [6.202, 8.526, 23.469], [4.452, 3.315, 21.497], [7.955, 8.569, 21.514], [7.498, 7.546, 17.027], [3.267, 0.552, 15.594], [6.199, 5.715, 23.514], [6.198, 0.469, 23.521], [7.773, 5.421, 19.067], [6.332, 2.199, 19.762], [6.225, 1.12, 17.889], [4.351, 8.295, 19.3], [4.205, 3.348, 19.387], [6.306, 7.145, 19.783], [4.451, 0.787, 21.7], [9.637, 10.376, 16.694], [1.01, 8.939, 18.952], [4.45, 9.822, 23.096], [0.95, 0.789, 21.7], [0.951, 4.569, 23.087], [0.993, 5.832, 19.204], [4.453, 8.567, 21.513], [8.096, 3.462, 19.369], [7.949, 4.567, 23.085], [7.675, 10.272, 17.396], [2.701, 0.472, 23.517], [9.528, 2.131, 19.906], [5.337, 4.603, 16.221], [10.152, 7.142, 19.831], [2.702, 7.158, 21.994], [9.697, 3.276, 23.46], [10.268, 4.218, 18.587], [1.056, 3.911, 12.003], [0.102, 3.456, 16.231], [0.938, 2.542, 19.312], [9.704, 8.528, 23.47], [7.627, 8.631, 18.674], [1.064, 9.74, 16.905], [1.359, 7.02, 17.606], [7.952, 6.043, 21.701], [9.7, 1.906, 21.989], [4.315, 1.828, 17.972], [9.702, 7.159, 21.995], [2.703, 5.716, 23.515], [2.782, 1.977, 19.972], [0.937, 0.525, 18.97], [9.547, 9.19, 18.484], [5.89, 9.708, 18.988], [2.702, 3.276, 23.452], [0.946, 3.316, 21.503], [9.702, 0.471, 23.521], [2.701, 1.905, 21.983], [7.95, 3.316, 21.5], [0.926, 5.263, 16.119], [9.701, 5.716, 23.515], [0.952, 6.04, 21.701], [2.469, 4.39, 19.255], [0.951, 8.566, 21.513], [6.704, 3.372, 15.713], [0.951, 9.822, 23.096], [6.202, 7.158, 21.993], [6.2, 3.274, 23.454], [2.536, 0.68, 17.416], [3.044, 9.626, 18.651], [9.607, 1.791, 16.721], [4.452, 6.041, 21.696], [2.701, 8.528, 23.467], [1.602, 2.514, 17.33], [9.493, 9.815, 13.487], [7.347, 2.935, 17.588], [3.959, 6.352, 12.268], [2.909, 2.997, 13.628], [5.993, 7.073, 15.205], [4.085, 0.012, 14.682], [3.062, 5.589, 11.651], [6.501, 5.794, 19.34], [3.97, 7.784, 12.445], [4.686, 9.319, 14.876], [2.878, 6.512, 15.706], [4.567, 6.257, 16.302], [0.242, 9.637, 12.909], [5.503, 8.198, 13.776], [4.293, 0.631, 13.439], [5.492, 4.898, 19.316], [4.635, 7.209, 17.79], [1.747, 6.3, 16.428], [7.282, 7.168, 15.765]]}, "structure_after_r2SCAN": {"cell_angstrom": [10.5, 10.5, 29.0], "elements": "Si O O O O O Si Si Si O O Si O O O O Si O Si O O Si Si O O O Si O O Si O O Si Si O Si O Si O O Si Si Si O O O O O Si O O O O O O O O O Si O O O Si O Si O Si O O O Si O Hf Hf Hf O O O O O O O O O O O O Hf Hf Hf O O Hf Hf Hf O Hf Hf O Hf Hf O O O O O Hf O O O Hf Hf O Hf O O O Hf O Hf O O O O O O O O Hf O O O O O O Hf Hf Hf O Hf O O O O O B O B O O B O B O O O Ga O Ga O O O B B", "tags": "11100010111010010101100000010100011110001100100101010010101101101001010122221122211221111112112221212121112211112111221221111222221221212221112211111111111111111111", "positions_angstrom": [[9.7, 6.26, 11.241], [8.984, 5.299, 10.126], [4.909, 9.794, 10.497], [1.648, 9.165, 5.856], [3.771, 7.743, 5.479], [7.476, 1.032, 6.12], [4.252, 2.203, 12.97], [8.667, 5.42, 8.533], [8.697, 5.444, 14.078], [0.467, 2.711, 14.227], [6.22, 4.012, 11.067], [5.131, 8.196, 6.266], [9.473, 10.091, 14.846], [7.151, 5.95, 8.413], [3.136, 3.356, 7.422], [8.489, 9.849, 12.686], [9.757, 3.975, 6.51], [9.572, 5.666, 12.751], [4.71, 3.02, 7.394], [4.224, 2.39, 11.353], [2.001, 4.367, 9.552], [0.182, 9.459, 6.473], [2.316, 7.725, 6.175], [6.136, 0.165, 8.142], [9.752, 8.157, 6.135], [8.655, 4.036, 7.699], [6.038, 0.501, 6.582], [2.388, 9.671, 11.334], [9.465, 2.635, 5.705], [1.778, 5.057, 10.995], [4.958, 1.707, 6.456], [1.26, 6.576, 5.756], [10.224, 6.617, 6.32], [3.734, 8.874, 11.103], [5.554, 3.127, 13.43], [5.542, 2.645, 10.45], [8.502, 6.855, 14.828], [5.891, 5.716, 7.424], [1.317, 1.88, 8.723], [0.708, 3.971, 7.227], [6.249, 10.428, 9.759], [6.016, 4.473, 12.604], [0.189, 0.71, 8.882], [9.818, 6.382, 7.892], [8.874, 4.267, 15.193], [0.458, 9.828, 8.048], [9.933, 0.17, 5.757], [6.518, 1.362, 10.494], [9.016, 1.282, 6.473], [1.566, 1.463, 12.143], [6.062, 6.858, 6.25], [0.084, 0.256, 10.418], [9.345, 1.273, 8.094], [4.539, 5.926, 8.315], [3.48, 7.675, 10.079], [2.402, 7.455, 7.785], [9.135, 7.754, 11.148], [9.585, 5.311, 5.582], [1.058, 10.518, 11.711], [5.1, 5.788, 12.823], [4.741, 8.423, 7.836], [6.758, 7.976, 12.227], [1.498, 2.79, 13.045], [5.104, 2.772, 8.938], [7.976, 8.798, 11.575], [5.697, 9.625, 5.759], [1.774, 3.389, 8.293], [0.772, 6.305, 10.876], [5.662, 4.224, 6.824], [7.308, 4.787, 13.477], [3.788, 7.325, 8.592], [7.491, 9.489, 10.173], [4.597, 4.502, 22.74], [8.097, 9.755, 22.758], [6.347, 1.838, 21.643], [8.097, 0.723, 21.365], [2.672, 7.29, 19.545], [6.276, 1.49, 15.606], [6.349, 8.461, 23.127], [4.598, 3.25, 21.155], [8.101, 8.504, 21.172], [7.664, 7.613, 16.928], [3.415, 0.488, 15.376], [6.345, 5.65, 23.172], [6.344, 0.404, 23.179], [7.886, 5.345, 18.752], [6.47, 2.161, 19.463], [6.393, 1.066, 17.586], [4.531, 8.312, 19.004], [4.354, 3.308, 19.066], [6.444, 7.096, 19.466], [4.597, 0.722, 21.358], [9.929, 10.534, 16.754], [1.264, 8.803, 18.548], [4.597, 9.757, 22.755], [1.097, 0.724, 21.358], [1.097, 4.504, 22.745], [1.15, 5.791, 18.942], [4.599, 8.502, 21.171], [8.225, 3.401, 19.05], [8.096, 4.502, 22.743], [7.973, 10.332, 17.364], [2.847, 0.407, 23.176], [9.684, 2.114, 19.59], [5.453, 4.552, 15.952], [10.225, 7.005, 19.52], [2.849, 7.092, 21.652], [9.844, 3.21, 23.118], [10.45, 4.236, 18.245], [1.178, 3.993, 12.016], [0.254, 3.514, 16.031], [1.067, 2.565, 18.975], [9.85, 8.463, 23.128], [7.871, 8.656, 18.6], [1.297, 9.592, 16.638], [1.534, 6.937, 17.298], [8.098, 5.978, 21.36], [9.846, 1.841, 21.647], [4.488, 1.796, 17.662], [9.849, 7.094, 21.653], [2.849, 5.651, 23.173], [2.894, 1.89, 19.593], [0.972, 0.601, 18.415], [9.799, 9.194, 18.408], [6.055, 9.681, 18.727], [2.848, 3.211, 23.11], [1.092, 3.25, 21.161], [9.848, 0.406, 23.18], [2.847, 1.84, 21.641], [8.097, 3.251, 21.158], [0.975, 5.348, 15.667], [9.847, 5.651, 23.173], [1.099, 5.975, 21.359], [2.612, 4.343, 19.002], [1.098, 8.501, 21.171], [6.835, 3.333, 15.442], [1.097, 9.757, 22.754], [6.348, 7.093, 21.651], [6.346, 3.209, 23.112], [2.725, 0.719, 17.2], [3.184, 9.685, 18.499], [9.734, 1.966, 16.721], [4.598, 5.976, 21.354], [2.847, 8.463, 23.125], [1.831, 2.59, 16.99], [9.59, 9.914, 13.538], [7.388, 2.92, 17.312], [4.034, 6.401, 12.238], [3.011, 2.974, 13.617], [6.187, 7.07, 15.088], [4.307, 0.011, 14.508], [3.165, 5.639, 11.582], [6.62, 5.752, 18.996], [4.069, 7.821, 12.408], [4.994, 9.37, 14.723], [3.037, 6.453, 15.372], [4.703, 6.203, 16.054], [0.326, 9.774, 12.915], [5.724, 8.177, 13.658], [4.481, 0.654, 13.27], [5.579, 4.89, 18.94], [4.694, 7.236, 17.481], [1.876, 6.283, 16.062], [7.463, 7.207, 15.68]]}, "run_times": ["melt and quench of 2 cells with the learned potential PET-MAD, 64 runs (164 atoms): 2,203 to 5,410 s each on 4 vCPUs (AMD EPYC, Intel Xeon).", "r²SCAN relaxation, 128 runs (164 atoms): 99 to 746 s each on 16 vCPUs (AMD EPYC, Intel Xeon).", "HSE06 single point, 4 runs (164 atoms): 382 to 985 s each on 16 vCPUs (AMD EPYC, Intel Xeon)."]}